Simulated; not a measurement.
{"formula": "SrInAsO", "space_group": "P6_3mc", "property": "relaxed structure and formation energy", "method": {"name": "r²SCAN", "program": "dft", "known_error": "On compounds other than oxides and halides in our tests, it missed measured formation enthalpies by 0.06 eV per atom and volumes by 1.6% on average. Its competing phases and elements may have used any of our builds. Put on one zero, their energies agreed within 0.13 meV per atom in nine of ten, but about one magnetic run in fifty ended in another state."}, "notes": ["A learned potential took the relaxation's first steps, and DFT finished it. No distortion of lower symmetry was looked for, except any that an order of spins or orbitals brings, so the crystal may be unstable against one.", "The hull is built from a list of measured and predicted phases of these elements, in the same method. Most of those were relaxed by a learned potential and then loosely by DFT, which in a few left the potential's cell as it was.", "Our list of phases has no other structure of this formula, so none was compared.", "The gap of an oxide of Zn, Cd, In or tetravalent Sn in r²SCAN is often half the real one."], "structure": {"cell": {"a": 4.184, "c": 12.24}, "sites": [["Sr", "2b", "1/3", "2/3", 0], ["In", "2a", 0, 0, 0.224], ["As", "2b", "1/3", "2/3", 0.3059], ["O", "2a", 0, 0, 0.0539]], "relaxed_in": "r²SCAN", "before_relaxation": {"source": "a guess, made by putting other elements into another crystal's structure, and relaxing or resizing it with learned potentials", "space_group": "P6_3mc", "cell": {"a": 4.17, "c": 12.274}, "sites": [["Sr", "2b", "1/3", "2/3", 0], ["In", "2a", 0, 0, 0.2236], ["As", "2b", "1/3", "2/3", 0.3059], ["O", "2a", 0, 0, 0.0541]]}}, "values": {"formation_energy_eV_per_atom": -1.682, "energy_above_hull_meV_per_atom": 1, "cohesive_energy_eV_per_atom": 4.16, "band_gap_eV": 1.41, "gap_is_direct": true, "least_direct_gap_eV": 1.41, "density_g_per_cm3": 5.25, "volume_Å3_per_atom": 23.19, "magnetic_order": "none", "dimensions_of_bonding": 3, "is_polar": true, "nearest_neighbours_Å": {"In–O": 2.08, "Sr–O": 2.5, "In–As": 2.62}, "neighbours": {"Sr": "3 O at 2.50 Å and 3 As at 3.39 Å [1 more As at 3.74 Å]", "In": "1 O at 2.08 Å and 3 As at 2.62 Å [InOAs₃ tetrahedron, angles 106 to 113°]", "As": "3 In at 2.62 Å and 3 Sr at 3.39 Å", "O": "1 In at 2.08 Å and 3 Sr at 2.50 Å"}, "shortest_distances_of_other_pairs_Å": {"Sr–In": 3.65}, "lowest_mixture_of_other_formulas": [{"formula": "InAs", "space_group": "F-43m", "share_of_atoms": 0.5, "formation_energy_eV_per_atom": -0.39, "structure_is_from": "the Materials Project"}, {"formula": "SrO", "space_group": "Fm-3m", "share_of_atoms": 0.5, "formation_energy_eV_per_atom": -2.976, "structure_is_from": "the Materials Project"}], "energy_above_that_mixture_meV_per_atom": 1}, "notes_on_the_results": {"notes": ["Through its 3 As and 3 O, Sr shares edges with 6 Sr and 3 In, and corners with 6 In. Through its 3 As and 1 O, In shares edges with 3 Sr, and corners with 6 Sr and 6 In (In–As–In 106°).", "The formation energy is relative to fcc Sr (ferromagnetic in r²SCAN, unlike the real metal; the moments lower that metal by about 8 meV per Sr atom), tetragonal In, black As (not its usual form) and O₂ molecules.", "The relaxed crystal is itself among the listed phases, one built by analogy with a form of SrGaAsO.", "No moments survive from a start with parallel spins.", "The band gap is direct, at Γ."]}, "run_times": {"relaxation_and_ground_state": ["The learned potential PET-MAD, first guess at the structure, which DFT may not use (8 atoms): 10 s on 4 vCPUs (Intel Xeon).", "r²SCAN single point, 2 runs (8 atoms): 13 s (243 k-points) and 18 s (72 k-points, spin-polarised) on 4 vCPUs (AMD EPYC).", "r²SCAN relaxation (8 atoms, 72 k-points, 5 steps): 17 s on 4 vCPUs (AMD EPYC).", "r²SCAN single point with band energies, 2 runs (8 atoms, 72 k-points): 7 s (bands at 3 k-points) and 19 s (bands at 48 k-points) on 4 vCPUs (AMD EPYC).", "Together these used 5.6 vCPU-minutes."]}}